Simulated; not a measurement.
{"formula": "K2GeP2", "space_group": "Ibam", "property": "band gap", "method": {"name": "HSE06, without phonons or spin–orbit coupling, but for the values that name the coupling", "program": "dft", "known_error": "In our tests on 150 semiconductors to which it gave 1 to 4 eV, HSE06 missed the measured gap by 0.3 eV on average, and was up to about 1 eV too narrow in ionic ones."}, "notes": ["HSE06's band edges were sought on its k-mesh, at points where the ground state's bands lie at or near their edges, and where its own levels pointed to a narrower gap. So a place that symmetry doesn't fix is usually taken from those bands, and is only rough.", "Coordinates of k are in the reciprocal axes of the conventional cell."], "values": {"band_gap_eV": 1.91, "gap_type": "indirect", "valence_top_at": "zone-boundary point k = (0, 1, 0)", "conduction_bottom_at": "near k = (0, 1, 0.34)", "least_direct_gap_eV": 2.16, "least_direct_gap_at": "zone-boundary point k = (0, 1, 0)", "band_gap_with_spin_orbit_eV": 1.91}, "structure": {"cell": {"a": 6.823, "b": 12.969, "c": 6.295}, "sites": [["K", "8j", 0.1623, 0.3549, 0], ["Ge", "4a", 0, 0, 0.25], ["P", "8j", 0.1713, 0.1, 0]], "relaxed_in": "r²SCAN+rVV10", "starting_structure": "a calculated one, made by putting other elements into a structure from the Materials Project or the Crystallography Open Database and relaxing it with the learned potential PET-OMat"}, "ground_state": {"method": "r²SCAN+rVV10", "program": "dft", "energy_above_hull_meV_per_atom": 0, "band_gap_eV": 1.35, "magnetic_order": "none"}, "notes_on_the_results": {"notes": ["Spin–orbit coupling doesn't change the gap in r²SCAN on this structure, and so is taken not to change HSE06's."]}, "run_times": {"this_property": ["HSE06 single point with band energies (10 atoms, 75 k-points, bands at 6 k-points): 20 s on 16 vCPUs (AMD EPYC).", "r²SCAN single point, 2 runs (10 atoms): 7 s (32 k-points) and 16 s (128 k-points) on 4 vCPUs (Intel Xeon 6975P-C).", "r²SCAN single point with band energies, 2 runs (10 atoms, 32 k-points): 5 s (bands at 11 k-points) and 14 s (bands at 61 k-points) on 4 vCPUs.", "r²SCAN+SOC single point with band energies (10 atoms, 32 k-points, with a search for the band edges over many further k-points): 17 s on 16 vCPUs (Intel Xeon).", "Together these used 13 vCPU-minutes.", "Of these, the runs added for a study of the band edges with spin–orbit coupling (methods run: r²SCAN, r²SCAN+SOC) used 7.3 vCPU-minutes.", "A calculation may also rest on runs that weren't added for it."]}}